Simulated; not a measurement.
{"formula": "Er2MgSe4", "space_group": "Fd-3m", "property": "point defect", "of": {"defect": "Li on Mg's site"}, "method": {"name": "HSE06 supercell at one k-point, with the atoms held where r²SCAN+rVV10 left them after a search in PBEsol, and corrected for its size", "program": "VASP 6.6.1, with our DFT code for the band gap and the permittivities, and pydefect 0.10.1 for the correction", "known_error": "Only two deep acceptors' levels were checked, which were 0.06 and 0.13 eV deeper than measured; it binds localised holes less deeply than our study in r²SCAN, by up to 2 eV in the widest gaps."}, "notes": ["Charges from +1 to −1 were calculated, in a supercell of 56 atoms whose images lie 11.5 Å apart. There, at one mean-value k-point, away from Γ, VASP relaxed eight defect structures with PBEsol, and then, with r²SCAN+rVV10, the best at each charge that the defect held. A relaxation stops, often at its first step in the second functional, once it is predicted to gain under 4 meV more in the first or 8 meV in the second, and that gain is counted. One that runs out of steps may have up to 50 meV left. The size correction (after Kumagai and Oba) uses a static permittivity of 12.3.", "Only the nearest neighbours are listed, so longer bonds may be left out.", "A shallow level's depth isn't the hybrid's own, since the model takes its mass and permittivity from the study in r²SCAN.", "The remaining notes are on the crystal's structure and ground state.", "Er is calculated as trivalent, with its 4f electrons held in the core, so their moment and levels are left out. Its PAW file is pslibrary's, regenerated with an added f projector that was set by agreement with VASP.", "The gap in r²SCAN+rVV10 is typically 20 to 30% too narrow, by our tests."], "caution": "The crystal's structure or ground state is in some doubt; see the notes after the results.", "structure": {"origin_choice": 2, "cell": {"a": 11.488}, "sites": [["Er", "16c", 0, 0, 0], ["Mg", "8b", 0.375, 0.375, 0.375], ["Se", "32e", 0.2452, 0.2452, 0.2452]], "relaxed_in": "r²SCAN+rVV10", "starting_structure": "a calculated one from the Materials Project"}, "values": {"host_band_gap_eV": 2.18, "stable_charges": [0, -1], "further_charges_may_be_stable": true, "transition_levels": [{"charges": "0/-1", "above_valence_band_eV": 0.09, "below_conduction_band_eV": 2.1, "kind": "shallow acceptor"}]}, "ground_state": {"method": "r²SCAN+rVV10", "program": "our DFT code", "energy_above_hull_meV_per_atom": 4, "magnetic_order_without_4f_moments": "none"}, "notes_on_the_results": {"notes": ["VASP then ran HSE06 on two of the defect's structures and on the perfect cell, with the atoms held. Those are the states that were stable in r²SCAN or might become so, and the hybrid hasn't tested any other charge. The valence-band top is the perfect cell's highest level, moved by r²SCAN's step from its k-point to the true top, and the gap of 2.2 eV is HSE06's by our DFT code. The 4f electrons of Er are held in the core, so any band edge, level or trapping that they would bring is left out.", "As the Fermi level rises through the gap, the defect's charge goes from 0 to −1. (0/−1) is shallow: no deeper state of its hole was found, and a hydrogen-like model with a calculated band mass of 0.95 free-electron masses binds it by roughly 0.085 eV. No positive state was found to be stable in the gap (but no starting structure put a second hole into the first one's distortion).", "Counting from the valence-band top, the study from r²SCAN+rVV10's energies, in the same gap, has (0/−1) at 0.22 eV. That study's energy at a charge of 0 isn't plain r²SCAN's, whose self-interaction tends to spread a carrier. The trapped hole's energy is taken from its orbital, as calculated in the same structure without that carrier.", "At a charge of −1, it has 4 Se at 2.57 to 2.61 Å, where Mg had 4 Se at 2.58 Å.", "The remaining notes are on the crystal's structure and ground state.", "Learned potentials relaxed some other structures of this formula and put them higher, and DFT didn't calculate them, so one may still be lower."]}, "run_times": {"this_property": ["Our DFT code, r²SCAN single point, 2 runs (14 atoms): 7 s (3×3×3 k-mesh) and 19 s (5×5×5 k-mesh) on 4 vCPUs.", "Our DFT code, r²SCAN single point with band energies, 3 runs (14 atoms): from 10 s (3×3×3 k-mesh, bands at 2 k-points) to 14 s (3×3×3 k-mesh, bands at 22 k-points) on 4 vCPUs, summing to 36 s.", "Our DFT code, HSE06 single point (14 atoms, 3×3×3 k-mesh): 22 s on 16 vCPUs (AMD EPYC).", "Our DFT code, r²SCAN DFPT Γ-point phonons, permittivity and Born charges with their ground state (14 atoms, 4×4×4 k-mesh, 6×6×6 k-mesh for the field's response in a reduced basis): 4.2 min on 16 vCPUs (AMD EPYC).", "pydefect, finite-size charge corrections, 12 runs: 2 to 3 s each on 4 vCPUs, summing to 25 s.", "Its runs, timed or not, include those on the perfect crystal, and the semilocal search for the defect's structures."]}}